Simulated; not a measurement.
{"formula": "CrO(PO4)", "space_group": "Pnma", "property": "a calculation that gave no result", "of": {"calculation": "magnetocrystalline anisotropy", "settings": {"functional": "r2SCAN", "self-consistent": false}}, "method": {"name": "magnetocrystalline anisotropy, for the crystal as relaxed in r²SCAN+U (U = 1 eV on Cr)", "program": "dft"}, "notes": ["The remaining notes are on the crystal's structure and ground state.", "In our tests on oxides, the gap in r²SCAN with a U missed measured ones by 0.5 eV on average, and was about as often too wide as too narrow.", "r²SCAN+U can choose the wrong magnetic order, or give one to a crystal that really has none."], "caution": "The crystal's structure or ground state is in some doubt; see the notes after the results.", "structure": {"cell": {"a": 7.92, "b": 6.003, "c": 7.062}, "sites": [["Cr", "4c", 0.1891, 0.25, 0.2089], ["P", "4c", 0.3804, 0.25, 0.6081], ["O", "4c", 0.0514, 0.25, 0.9927], ["O", "4c", 0.2329, 0.25, 0.4685], ["O", "4c", 0.3688, 0.25, 0.1273], ["O", "8d", 0.1325, 0.5485, 0.2422]], "relaxed_in": "r²SCAN+U (U = 1 eV on Cr)", "starting_structure": "a calculated one from the Alexandria database"}, "ground_state": {"method": "r²SCAN+U", "program": "dft", "energy_above_hull_meV_per_atom": 32, "magnetic_order": "antiferromagnetic"}, "notes_on_the_results": {"notes": ["The anisotropy is not settled, since the spins' response to spin–orbit coupling comes out unstable. An unstable response may be the method's fault, or the calculated collinear order may be no minimum.", "The remaining notes are on the crystal's structure and ground state.", "Another structure of this formula, one from the Materials Project in space group P4/n, lies 6 meV per atom below the crystal."]}, "run_times": {"this_calculation": ["r²SCAN single point with force-theorem magnetic anisotropy, stopped by an error, 3 runs (28 atoms, 36 k-points, spin-polarised): 68 s to 1.9 min each on 16 vCPUs (AMD EPYC), summing to 4.3 min."]}}